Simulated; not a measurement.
{"formula": "Mg2RuZn6", "space_group": "C2/m", "property": "phonon spectrum", "method": {"name": "harmonic phonons by finite displacements in r²SCAN", "program": "Our DFT code for the forces and phonopy 4.13 for the interpolation, with our own scripts for the force constants and sums", "known_error": "In our tests of r²SCAN, 11 of 136 crystals with a measured structure had an imaginary mode, and in 7 crystals whose lowest mode was at 20i to 73i cm⁻¹, VASP's lay within 9 cm⁻¹ of it."}, "notes": ["The force constants are from frozen waves at 6 distinct wavevectors, on a superlattice that is at least 10 Å across. The softest waves were calculated again with more k-points.", "The electrons are smeared by 0.15 eV, which weakens any anomaly that comes from the Fermi surface.", "The zone's boundary is listed only where a wave doubles the cell.", "In a metal an imaginary mode can depend on the functional: in our test on a compound without moments, one of about 70i cm⁻¹ in r²SCAN was a real 75 in PBEsol.", "The k-points can move a metal's low modes far: in our tests a denser mesh raised one by half in one metal, and made a large imaginary one real in another.", "The dispersion's lines are in the reciprocal axes of the conventional cell, and run from Γ up to the wave that doubles the primitive cell. A point with * is interpolated, which is least sure for the lowest branches, and can make a real mode imaginary.", "A negative frequency is an imaginary one.", "Wavevectors q are in the reciprocal axes of the conventional cell."], "caution": "Some of these results are doubtful; see the notes after them.", "structure": {"cell": {"a": 8.889, "b": 5.128, "c": 6.56, "beta": 103.57}, "sites": [["Mg", "4i", 0.3461, 0, 0.0727], ["Ru", "2a", 0, 0, 0], ["Zn", "4i", 0.1123, 0, 0.68], ["Zn", "8j", 0.1421, 0.2491, 0.3246]], "relaxed_in": "r²SCAN", "starting_structure": "a calculated one from the Alexandria database"}, "values": {"has_imaginary_modes": true, "most_imaginary_frequency_cm-1": -18, "most_imaginary_at": "q = (0, 0, 1/2)", "highest_frequency_cm-1": 283, "optical_frequencies_at_gamma_cm-1": [70, 72, 83, 83, 86, 104, 133, 136, 142, 155, 157, 161, 164, 181, 188, 189, 193, 198, 205, 224, 241, 245, 263, 282], "frequencies_at_zone_boundary_cm-1": {"q = (0, 0, 1/2)": [-18, 52, 59, 70, 72, 81, 103, 108, 114, 118, 127, 138, 148, 157, 161, 164, 174, 174, 181, 197, 199, 207, 229, 241, 243, 267, 283], "q = (1, 0, 0)": [48, 62, 88, 101, 101, 104, 115, 115, 120, 125, 129, 130, 144, 154, 156, 170, 173, 192, 194, 195, 205, 216, 225, 234, 241, 241, 269], "q = (1/2, 1/2, 0)": [52, 58, 81, 94, 97, 102, 104, 120, 120, 124, 128, 130, 152, 154, 164, 171, 173, 179, 186, 193, 201, 215, 229, 234, 242, 244, 268], "q = (1, 0, 1/2)": [53, 67, 74, 81, 98, 105, 105, 108, 115, 118, 123, 127, 155, 157, 169, 170, 178, 179, 186, 194, 205, 212, 233, 234, 240, 245, 261], "q = (1/2, 1/2, 1/2)": [68, 76, 82, 97, 98, 101, 101, 110, 121, 124, 130, 134, 141, 155, 159, 166, 171, 179, 190, 197, 208, 209, 225, 235, 242, 243, 266]}, "dispersion_cm-1": {"(ζ, 0, 0)": {"ζ = 0": [0, 0, 0, 70, 73, 83, 83, 86, 104, 133, 136, 142, 155, 157, 161, 164, 181, 188, 189, 193, 198, 205, 224, 241, 245, 263, 282], "ζ = 1/2*": [38, 55, 65, 80, 86, 94, 97, 99, 111, 123, 135, 139, 148, 154, 161, 172, 174, 178, 197, 198, 203, 213, 221, 240, 243, 251, 276], "ζ = 1": [48, 62, 88, 101, 101, 104, 115, 115, 120, 125, 129, 130, 144, 154, 156, 170, 173, 192, 194, 195, 205, 216, 225, 234, 241, 241, 269]}, "(0, ζ, 0)": {"ζ = 0": [0, 0, 0, 70, 73, 83, 83, 86, 104, 133, 136, 142, 155, 157, 161, 164, 181, 188, 189, 193, 198, 205, 224, 241, 245, 263, 282], "ζ = 1/2*": [60, 73, 80, 90, 91, 94, 107, 118, 121, 123, 127, 134, 142, 155, 163, 175, 176, 181, 183, 201, 201, 221, 222, 232, 237, 248, 268], "ζ = 1": [48, 62, 88, 101, 101, 104, 115, 115, 120, 125, 129, 130, 144, 154, 156, 170, 173, 192, 194, 195, 205, 216, 225, 234, 241, 241, 269]}, "(0, 0, ζ)": {"ζ = 0": [0, 0, 0, 70, 73, 83, 83, 86, 104, 133, 136, 142, 155, 157, 161, 164, 181, 188, 189, 193, 198, 205, 224, 241, 245, 263, 282], "ζ = 1/4*": [-11, 33, 64, 65, 71, 81, 82, 96, 104, 124, 140, 144, 153, 158, 159, 163, 178, 179, 186, 197, 201, 202, 227, 241, 244, 265, 283], "ζ = 1/2": [-18, 52, 59, 70, 72, 81, 103, 108, 114, 118, 127, 138, 148, 157, 161, 164, 174, 174, 181, 197, 199, 207, 229, 241, 243, 267, 283]}}, "density_of_states": {"bin_width_cm-1": 20, "percent_of_modes": [0, 1, 2, 8, 12, 10, 10, 9, 13, 9, 8, 8, 6, 4, 0], "percent_imaginary": "<0.1"}, "mean_frequency_cm-1": null, "zero_point_energy_meV_per_atom": null, "vibrational_entropy_J_per_K_mol_atoms": null, "isochoric_heat_capacity_J_per_K_mol_atoms": null}, "ground_state": {"method": "r²SCAN", "program": "our DFT code", "energy_above_hull_meV_per_atom": 84, "magnetic_order": "none"}, "notes_on_the_results": {"notes": ["There are imaginary modes at 1 of the 6 wavevectors that were calculated. The lowest calculated mode is 18i cm⁻¹ at q = (0, 0, 1/2). It has 67% of its kinetic energy on Zn and 25% on Ru, and moves the atoms mostly along b. So the crystal, as calculated, would probably distort at 0 K, unless zero-point motion prevents it. Heat can make such a structure stable, which harmonic phonons can't show.", "The sums over the modes don't count as values, since they need every mode to be real. With every imaginary mode taken as a real one of the same size, the sums over the zone give a mean frequency of 155 cm⁻¹, a zero-point energy of 28.8 meV per atom, and at 298 K an entropy of 35.1 and a heat capacity of 23.7 J/(K·mol of atoms)."]}, "run_times": {"this_property": ["Our DFT code, r²SCAN single point, 86 runs: from 16 s (9 atoms, 560 k-points) to 2.9 min (18 atoms, 480 k-points) on 16 vCPUs, summing to 1.8 h.", "phonopy, phonon spectrum and thermal properties from given force constants (9 atoms): 1 s on 4 vCPUs (AMD EPYC).", "phonopy, phonon density of states from given force constants (9 atoms): 2 s on 4 vCPUs (AMD EPYC).", "phonopy, phonon dispersion from given force constants (9 atoms): 1 s on 4 vCPUs (AMD EPYC).", "Together these used 29 vCPU-hours."]}}